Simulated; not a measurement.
{"formula": "CuCd2GaS4", "space_group": "Cm", "property": "Seebeck coefficient against doping and temperature", "of": {"carriers": "electrons"}, "method": {"name": "Boltzmann equation at a constant relaxation time, on r²SCAN's bands with spin–orbit coupling", "program": "The DFT code and BoltzTraP2 26.3.1", "known_error": "In our tests on 18 doped crystals with gaps under 1 eV in r²SCAN, it missed 76 measured coefficients by 24 μV/K in the median, and nine in ten by under 100."}, "notes": ["BoltzTraP2 interpolated the bands from 298 k-points that symmetry leaves distinct, and misses further points near the edges by about 1 meV.", "The undoped values hang on the gap, and the coefficient above all on the assumption that electrons and holes have the same relaxation time. At 300 K they hold only for a perfect crystal, since a real one's defects can outnumber so few carriers.", "Each mass is that of one parabolic band with as many electrons and the same conductivity or Seebeck coefficient. Those are of the electrons alone, and count the undoped crystal's own among them.", "The values without an axis are for grains of all orientations side by side. In so low a symmetry the axes are the conductivity's principal ones, which are found anew at each doping and temperature.", "While one sign of carrier conducts, the coefficient depends on how the relaxation time changes with energy, and not on its length. The second set of values has scattering in proportion to the density of states, which in doped crystals missed measurements by more, nearly always falling short, and sometimes had the wrong sign.", "Doping only moves the Fermi level in the static crystal's bands, which is crude at 10²¹ per cm³. Phonon drag and polarons are left out, and whether the crystal can be so doped or so heated isn't calculated.", "The remaining notes are on the crystal's structure and ground state.", "r²SCAN puts Cu's and Ag's filled d levels too high, so such a compound's gap is typically 0.6 to 1.1 eV too narrow, and can close."], "caution": "Some of these results are doubtful; see the notes after them.", "values": {"net_doping_per_cm3": [1e+18, 1e+19, 1e+20, 1e+21], "seebeck_coefficient_microvolt_per_K": {"300 K": [-249, -97, -33, null], "600 K": [-184, -165, -66, null], "900 K": [-133, -153, -99, null]}, "seebeck_coefficient_with_scattering_by_density_of_states_microvolt_per_K": {"300 K": [-189, -49, -5, null], "600 K": [-190, -102, -13, null], "900 K": [-139, -115, -27, null]}, "seebeck_coefficient_by_axis_microvolt_per_K": {"best conducting": {"300 K": [-247, -97, -36, null], "600 K": [-118, -162, -73, null], "900 K": [-74, -123, -109, null]}, "second": {"300 K": [-252, -100, -33, null], "600 K": [-240, -172, -66, null], "900 K": [-195, -184, -98, null]}, "third": {"300 K": [-247, -93, -26, null], "600 K": [-244, -162, -53, null], "900 K": [-179, -168, -78, null]}}, "conductivity_over_relaxation_time_1e18_per_ohm_m_s": {"300 K": [0.17, 1.5, 9.3, null], "600 K": [0.46, 1.4, 9.0, null], "900 K": [1.5, 2.0, 8.7, null]}, "conductivity_over_relaxation_time_by_axis_1e18_per_ohm_m_s": {"best conducting": {"300 K": [0.22, 1.9, 12, null], "600 K": [0.64, 1.8, 12, null], "900 K": [2.2, 2.7, 12, null]}, "second": {"300 K": [0.17, 1.5, 9.6, null], "600 K": [0.43, 1.4, 9.4, null], "900 K": [1.4, 1.9, 8.9, null]}, "third": {"300 K": [0.13, 1.1, 5.8, null], "600 K": [0.31, 0.99, 5.6, null], "900 K": [0.96, 1.3, 5.2, null]}}, "undoped_seebeck_coefficient_microvolt_per_K": {"300 K": -302, "600 K": -166, "900 K": -130}, "undoped_seebeck_coefficient_with_scattering_by_density_of_states_microvolt_per_K": {"300 K": -422, "600 K": -205, "900 K": -142}, "undoped_seebeck_coefficient_by_axis_microvolt_per_K": {"best conducting": {"300 K": -154, "600 K": -78, "900 K": -66}, "second": {"300 K": -420, "600 K": -242, "900 K": -195}, "third": {"300 K": -475, "600 K": -254, "900 K": -180}}, "undoped_conductivity_over_relaxation_time_1e18_per_ohm_m_s": {"300 K": 0.012, "600 K": 0.4, "900 K": 1.5}, "undoped_conductivity_over_relaxation_time_by_axis_1e18_per_ohm_m_s": {"best conducting": {"300 K": 0.017, "600 K": 0.57, "900 K": 2.2}, "second": {"300 K": 0.01, "600 K": 0.36, "900 K": 1.4}, "third": {"300 K": 0.0078, "600 K": 0.26, "900 K": 0.93}}, "undoped_carriers_of_each_sign_per_cm3": {"300 K": 5.7e+16, "600 K": 2.4e+18, "900 K": 1.1e+19}, "fermi_level_above_the_conduction_band_bottom_eV": {"300 K": [0.0, 0.1, 0.35, null], "600 K": [-0.02, 0.07, 0.34, null], "900 K": [0.03, 0.07, 0.31, null]}, "conductivity_mass_in_electron_masses": {"300 K": [0.16, 0.19, 0.3, null], "600 K": [0.2, 0.21, 0.31, null], "900 K": [0.24, 0.25, 0.33, null]}, "seebeck_mass_in_electron_masses": {"300 K": [0.15, 0.16, 0.24, null], "600 K": [0.17, 0.18, 0.24, null], "900 K": [0.2, 0.2, 0.26, null]}, "highest_power_factor_over_relaxation_time_1e10_W_per_m_K2_s": {"300 K": 1.4, "600 K": 4.2, "900 K": 9.1}, "doping_at_that_power_factor_per_cm3": {"300 K": 5e+18, "600 K": 3e+19, "900 K": 3e+20}, "seebeck_coefficient_at_that_power_factor_microvolt_per_K": {"300 K": -130, "600 K": -113, "900 K": -72}, "with_a_coefficient_of_at_least_100_microvolt_per_K": {"highest_power_factor_over_relaxation_time_1e10_W_per_m_K2_s": {"900 K": 8.5}, "doping_at_that_power_factor_per_cm3": {"900 K": 1e+20}, "seebeck_coefficient_at_that_power_factor_microvolt_per_K": {"900 K": -100}}, "gap_of_these_bands_eV": 0.27}, "structure": {"cell": {"a": 14.671, "b": 3.923, "c": 6.804, "beta": 116.66}, "sites": [["Cu", "2a", 0, 0, 0], ["Cd", "2a", 0.2404, 0, 0.8885], ["Cd", "2a", 0.744, 0, 0.4193], ["Ga", "2a", 0.4957, 0, 0.4688], ["S", "2a", 0.045, 0, 0.6993], ["S", "2a", 0.3212, 0, 0.3088], ["S", "2a", 0.5526, 0, 0.2066], ["S", "2a", 0.8247, 0, 0.8229]], "relaxed_in": "r²SCAN", "starting_structure": "a calculated one from the Alexandria database"}, "ground_state": {"method": "r²SCAN", "program": "dft", "energy_above_hull_meV_per_atom": 74, "magnetic_order": "none"}, "notes_on_the_results": {"notes": ["The undoped crystal's own electrons and holes change the coefficient by 10 μV/K or more up to 10¹⁸ per cm³ at 600 K and up to 10¹⁹ at 900 K, and the second set's often at heavier doping and lower temperature too. Those values hang on the gap, and on giving electrons and holes the same relaxation time. r²SCAN usually makes a gap too narrow. HSE06 gives these bands a gap of 1.13 eV.", "The bands have a gap of 0.27 eV, against a gap of 0.28 eV without spin–orbit coupling.", "Within 0.3 eV of their bottom, the conduction bands have minima at Γ (one valley).", "A null Seebeck coefficient at one doping is where the Fermi level would lie over 0.5 eV beyond the gap, which wasn't calculated.", "The highest power factor is sought among the dopings of 10¹⁷ to 10²¹ per cm³ that give the coefficient the carriers' own sign, and leave the Fermi level within 0.5 eV of the gap. At 900 K it is still rising at one of those limits. At 900 K its coefficient is under 100 μV/K in size, so the carriers' own conduction of heat would leave a poor thermoelectric."]}, "run_times": {"this_property": ["r²SCAN+SOC single point with band energies, 4 runs (8 atoms, 120 k-points): from 12 s (bands at 14 k-points) to 30 s (bands at 119 k-points) on 16 vCPUs (AMD EPYC), summing to 90 s.", "BoltzTraP2, band interpolation and Boltzmann transport (8 atoms, 12 bands, 298 irreducible k-points): 23 s on 4 vCPUs (AMD EPYC).", "BoltzTraP2, band interpolation and search for valleys (8 atoms, 12 bands, 298 irreducible k-points): 17 s on 4 vCPUs (AMD EPYC).", "Together these used 27 vCPU-minutes."]}}